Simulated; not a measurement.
{"formula": "Cs2HgSn3Se8", "space_group": "P2_12_12_1", "property": "relaxed structure and ground state", "method": {"name": "vdW-DF2", "program": "VASP 6.6.1", "in_general": "The crystal is relaxed with density functional theory in VASP, a plane-wave PAW code, using vdW-DF2, a nonlocal van der Waals functional, with spin. DFT starts from a learned potential's guess (PET-MAD or PET-OMat) where that lies near the starting structure, and from the starting structure too where the guess goes far. A few collinear magnetic orders are tried wherever a moment survives, and the relaxation keeps the starting symmetry unless such an order lowers it. All this is at 0 K, for perfectly ordered crystals, without zero-point energy, spin–orbit coupling or a Hubbard U. VASP gives the energies, forces and stresses, and our own optimiser moves the atoms and the cell, with the stress corrected for the finite cutoff."}, "values": {"volume_Å3_per_atom": 38.05, "density_g_per_cm3": 4.53, "formation_energy_eV_per_atom": -0.578, "band_gap_eV": 0.68, "least_direct_gap_eV": 0.68, "magnetic_order": "none"}, "structure": {"cell": {"a": 8.281, "b": 13.259, "c": 19.408}, "sites": [["Cs", "4a", 0.2415, 0.1886, 0.1593], ["Cs", "4a", 0.2495, 0.1219, 0.5477], ["Hg", "4a", 0.0182, 0.998, 0.3463], ["Sn", "4a", 0.0121, 0.4763, 0.6535], ["Sn", "4a", 0.2319, 0.4238, 0.9831], ["Sn", "4a", 0.2391, 0.4406, 0.3248], ["Se", "4a", 0.0042, 0.1145, 0.9489], ["Se", "4a", 0.0136, 0.1045, 0.7383], ["Se", "4a", 0.0261, 0.8737, 0.2273], ["Se", "4a", 0.0357, 0.8665, 0.4608], ["Se", "4a", 0.235, 0.6374, 0.1601], ["Se", "4a", 0.2307, 0.6224, 0.9553], ["Se", "4a", 0.2359, 0.8581, 0.8512], ["Se", "4a", 0.2393, 0.6391, 0.3533]], "relaxed_in": "vdW-DF2", "starting_structure": "a measured one from the Crystallography Open Database", "before_relaxation": {"space_group": "P2_12_12_1", "cell": {"a": 7.92, "b": 12.666, "c": 18.538}, "sites": [["Cs", "4a", 0.2402, 0.1832, 0.1584], ["Cs", "4a", 0.2488, 0.1242, 0.5498], ["Hg", "4a", 0.0189, 0.9973, 0.3472], ["Sn", "4a", 0.01, 0.4798, 0.6531], ["Sn", "4a", 0.2326, 0.4255, 0.9847], ["Sn", "4a", 0.2382, 0.4464, 0.3223], ["Se", "4a", 0.0059, 0.1164, 0.9496], ["Se", "4a", 0.0127, 0.1059, 0.7381], ["Se", "4a", 0.027, 0.8781, 0.2291], ["Se", "4a", 0.0354, 0.8682, 0.4592], ["Se", "4a", 0.2345, 0.6315, 0.1593], ["Se", "4a", 0.2362, 0.6218, 0.9526], ["Se", "4a", 0.2376, 0.8602, 0.8518], ["Se", "4a", 0.2431, 0.6429, 0.3557]]}}, "measured": ["Measured at an unlisted temperature: a = 7.920 Å, b = 12.666 Å and c = 18.538 Å (Morris et al., Chemistry of Materials, 2013; COD 4001815). The relaxed volume is 14.6% larger. In the measured cell, the relaxed fractional coordinates put every atom within 0.09 Å of its measured place."], "notes_on_the_results": {"notes": ["Relaxed Cs₂HgSn₃Se₈: space group P2_12_12_1, 56 atoms in the primitive cell, 38.05 Å³ per atom, 4.53 g/cm³", "Neighbours: Cs1 has 8 Se at 3.78 to 4.36 Å [3 more Se at 4.64 to 4.73 Å]. Cs2 has 9 Se at 3.82 to 4.31 Å. Hg has 4 Se at 2.79 to 2.84 Å [HgSe₄ tetrahedron, angles 96 to 119°]. Sn1, Sn2 and Sn3 have 4 Se at 2.58 to 2.71 Å [SnSe₄ tetrahedron, angles 96 to 118°]. Se1, Se2 and Se8 have 2 Sn at 2.65 to 2.71 Å (84 to 101° apart) and 2 Cs at 4.00 to 4.36 Å. Se3 and Se7 have 1 Sn at 2.58 to 2.59 Å, 1 Hg at 2.79 to 2.84 Å (Sn–Se–Hg 96 to 99°) and 2 Cs at 3.78 to 3.97 Å. Se4 has 1 Sn at 2.58 Å, 1 Hg at 2.83 Å (Sn–Se–Hg 96°) and 3 Cs (1 at 4.03, 1 at 4.18 and 1 at 4.34 Å). Se5 has 1 Sn at 2.58 Å, 1 Hg at 2.80 Å (Sn–Se–Hg 103°) and 1 Cs at 3.87 Å. Se6 has 2 Sn at 2.68 and 2.69 Å (83° apart) and 3 Cs (1 at 3.84, 1 at 3.98 and 1 at 4.31 Å). The shortest Sn–Sn distance is 3.57 Å.", "Formation energy: −0.578 eV per atom, from bcc Cs (space group Im-3m), fcc Hg (space group Fm-3m, not its usual form), grey Sn (space group Fd-3m) and trigonal Se (space group P3_121).", "Magnetism: no moments survive from a start with parallel spins.", "Band gap (vdW-DF2): 0.68 eV, direct, at Γ. The valence bands are as high at a point near k = (0, 0.33, 0), to within 0.01 eV. Here k is in the reciprocal axes of the conventional cell."]}, "run_times": {"this_calculation": ["The learned potential PET-MAD, first guess at the structure, which DFT may not use (56 atoms): 12 s on 4 vCPUs (AMD EPYC).", "VASP, vdW-DF2 single point, 2 runs (56 atoms): 15 min (4 k-points, spin-polarised, light settings) and 37 min (16 k-points) on 32 vCPUs (AMD EPYC).", "The learned potential PET-OMat, finite-difference Hessian to precondition DFT's relaxation, 2 runs (56 atoms): 20 to 22 s each on 4 vCPUs (AMD EPYC).", "VASP, vdW-DF2 relaxation, 2 runs (56 atoms): 80 min (12 k-points, 3 steps) and 2.0 h (6 k-points, 7 steps) on 32 vCPUs (AMD EPYC).", "VASP, vdW-DF2 single point with band energies (56 atoms, 12 k-points, bands at 55 k-points): 3.6 h on 32 vCPUs (AMD EPYC).", "Together these used 250 vCPU-hours."]}}